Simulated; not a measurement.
{"formula": "Na4Ga3Si3O12Cl", "space_group": "P-43n", "property": "second-order optical susceptibility", "method": {"name": "r²SCAN perturbation theory to third order, for the electrons at low frequency with the ions held", "program": "The DFT code, with our own scripts for the figures over directions", "known_error": "In our tests on 17 crystals with gaps over 1.5 eV in r²SCAN, a main entry was typically 15% from the one measured with infrared light and at worst 3 times it, in NaNO₂, and small entries were far rougher."}, "notes": ["The response has local fields but no excitons, and keeps r²SCAN's own gap, which is about 4.9 eV on its k-mesh, though a mesh can miss the band edges.", "d is half of χ⁽²⁾, in Voigt's notation with x, y and z along a, b and c. Symmetry, and Kleinman's at low frequency, gives the entries that aren't listed, and all change sign in the inverted crystal.", "A powder's d is Kurtz and Perry's root mean square over orientations, which ignores phase matching. The largest d is a size, without its sign.", "Miller's ratio is the powder's d over the cube of the mean linear susceptibility.", "A direction in square brackets is a lattice vector's.", "The remaining notes are on the crystal's structure and ground state.", "The gap in r²SCAN is typically 20 to 30% too narrow, by our tests."], "structure": {"cell": {"a": 8.942}, "sites": [["Na", "8e", 0.1731, 0.1731, 0.1731], ["Ga", "6c", 0.25, 0.5, 0], ["Si", "6d", 0.25, 0, 0.5], ["O", "24i", 0.0738, 0.3663, 0.6507], ["Cl", "2a", 0, 0, 0]], "relaxed_in": "r²SCAN", "starting_structure": "a calculated one from the Materials Project"}, "values": {"powder_d_pm_per_V": 0.65, "largest_d_with_pump_and_harmonic_polarised_alike_pm_per_V": 0.88, "light_polarised_for_that_d": "along [111]", "d_pm_per_V": {"d14": 0.76}, "refractive_index": 1.53, "miller_ratio_pm_per_V": 0.268}, "ground_state": {"method": "r²SCAN", "program": "dft", "energy_above_hull_meV_per_atom": 0, "magnetic_order": "none"}, "run_times": {"this_property": ["r²SCAN DFPT Raman tensors and χ⁽²⁾ with their ground state (46 atoms, 2×2×2 k-mesh, 3×3×3 k-mesh for the density and further k-points of its own for the field's response): 76 s on 16 vCPUs (AMD EPYC)."]}}